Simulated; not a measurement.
{"material": "amorphous Zr₀.₆Ba₀.₄O₁.₆ on 4H-SiC", "family": "amorphous insulators on GaN and silicon carbide", "design": {"channel": "4H-SiC", "host": "Zr", "guest": "Ba", "share": 0.4, "nitrogen": 0}, "what": "one periodic stack of amorphous Zr₀.₆Ba₀.₄O₁.₆ and 4H-SiC(0001), with two interfaces", "formula": "Ba14Zr21C120H24O68Si120", "method": "Quenched from the melt with the learned potential PET-MAD, and partly relaxed in r²SCAN with the channel's inner planes held. The barriers use this stack's line-up, HSE06 edges for the channel, and dielectric-dependent PBE0 edges for the vibrating glass. The channel is two mirrored halves, whose backs are capped with hydrogen and face each other across a gap.", "check_against_measurements": {"summary": "Barriers for holes were compared with 18 photoemission values from three groups, mostly of simple oxides on GaN. A change of insulator within one group's values was 0.63 eV off, against 1.03 eV for predicting no change, but among the metal oxides alone it was hardly better than predicting no change. Barriers for electrons failed the same check (1.6 eV off, no better than no change), and oxynitrides, the interface's own dipole and the other properties are unchecked.", "properties": {"barrier for holes": {"bar": "missed, with an error in a change of 0.63 eV, where 0.5 was allowed and predicting no change gives 1.03", "least_change_taken_as_resolved": "0.65 eV"}}, "failed": {"barrier for electrons": "an error in a change of 1.63 eV, against a bar of 0.50 and 1.60 for predicting no change"}}, "known_limit": "Against 12 measured cases on GaN and SiC, ten of this method's conduction edges were within about 0.8 eV, as often high as low. MgO's was about 3 eV too low, and that of an oxide of Al and Ti 1.5 eV too high. So a change in the barrier for electrons between insulators was no better than predicting none.", "caveats": ["By our own rule, a cell is partly crystallised if its cations' strongest Bragg peak is over half a perfect crystal's. Glassy ones have 0.15 to 0.4 of it, and some lie between.", "The hybrid's gaps of these glasses can miss those of real films by about 2 eV either way. Silica's is 9.9 eV against a measured 8.9 (Afanas'ev and Stesmans, 2000), and MgO's barriers on GaN are 2.3 eV for holes and 0.1 for electrons, against a measured 1.2 and 2.8 (Supardan and colleagues, 2019)."], "quench_ps": 13.8, "partly_crystallised": false, "strongest_bragg_peak_of_the_cations": 0.255, "barriers_ev": {"electrons": -0.171, "holes": 2.799}, "r2scan_gap_at_one_k_point_ev": 1.937, "largest_force_left_ev_angstrom": 0.164, "structure_from_learned_potential": {"lattice_angstrom": [[9.228, 5.328, 0.0], [-9.228, 5.328, 0.0], [0.0, 0.0, 47.253]], "sites_fractional": [["Si", 0.0025, 0.5123, 0.5783], ["Si", 0.1649, 0.8398, 0.5803], ["Si", 0.9976, 0.9975, 0.5806], ["Si", 0.162, 0.3361, 0.5812], ["Si", 0.3283, 0.6677, 0.5793], ["Si", 0.3389, 0.171, 0.5826], ["Si", 0.4967, 0.503, 0.5801], ["Si", 0.6649, 0.8358, 0.5792], ["Si", 0.4999, 0.0006, 0.5811], ["Si", 0.681, 0.3348, 0.5805], ["Si", 0.8307, 0.6676, 0.5779], ["Si", 0.833, 0.1646, 0.5786], ["C", 0.1677, 0.674, 0.5656], ["C", 0.336, 0.0045, 0.5675], ["C", 0.1667, 0.1689, 0.5691], ["C", 0.3286, 0.499, 0.5666], ["C", 0.4983, 0.8342, 0.567], ["C", 0.5071, 0.3377, 0.5687], ["C", 0.6627, 0.6686, 0.5662], ["C", 0.8337, 0.9999, 0.5661], ["C", 0.6664, 0.1635, 0.5663], ["C", 0.8348, 0.5039, 0.5653], ["C", 0.9981, 0.8352, 0.5658], ["C", 0.9978, 0.337, 0.5672], ["Si", 0.1669, 0.6683, 0.5263], ["Si", 0.3341, 0.0011, 0.5274], ["Si", 0.1669, 0.1671, 0.5278], ["Si", 0.3321, 0.4992, 0.5268], ["Si", 0.4995, 0.8336, 0.5268], ["Si", 0.5014, 0.3339, 0.5277], ["Si", 0.6655, 0.6668, 0.5265], ["Si", 0.8334, 0.9997, 0.5264], ["Si", 0.6659, 0.1657, 0.5266], ["Si", 0.8333, 0.5005, 0.5261], ["Si", 0.0, 0.834, 0.5265], ["Si", 0.9999, 0.334, 0.5268], ["C", 0.1667, 0.5, 0.5135], ["C", 0.3333, 0.8333, 0.5135], ["C", 0.1667, 1.0, 0.5135], ["C", 0.3333, 0.3333, 0.5135], ["C", 0.5, 0.6667, 0.5135], ["C", 0.5, 0.1667, 0.5135], ["C", 0.6667, 0.5, 0.5135], ["C", 0.8333, 0.8333, 0.5135], ["C", 0.6667, 1.0, 0.5135], ["C", 0.8333, 0.3333, 0.5135], ["C", 0.0, 0.6667, 0.5135], ["C", 0.0, 0.1667, 0.5135], ["Si", 0.1667, 0.5, 0.4734], ["Si", 0.3333, 0.8333, 0.4734], ["Si", 0.1667, 1.0, 0.4734], ["Si", 0.3333, 0.3333, 0.4734], ["Si", 0.5, 0.6667, 0.4734], ["Si", 0.5, 0.1667, 0.4734], ["Si", 0.6667, 0.5, 0.4734], ["Si", 0.8333, 0.8333, 0.4734], ["Si", 0.6667, 1.0, 0.4734], ["Si", 0.8333, 0.3333, 0.4734], ["Si", 0.0, 0.6667, 0.4734], ["Si", 0.0, 0.1667, 0.4734], ["C", 0.1667, 0.6667, 0.46], ["C", 0.3333, 0.0, 0.46], ["C", 0.1667, 0.1667, 0.46], ["C", 0.3333, 0.5, 0.46], ["C", 0.5, 0.8333, 0.46], ["C", 0.5, 0.3333, 0.46], ["C", 0.6667, 0.6667, 0.46], ["C", 0.8333, 0.0, 0.46], ["C", 0.6667, 0.1667, 0.46], ["C", 0.8333, 0.5, 0.46], ["C", 0.0, 0.8333, 0.46], ["C", 0.0, 0.3333, 0.46], ["Si", 0.1667, 0.6667, 0.4201], ["Si", 0.3333, 0.0, 0.4201], ["Si", 0.1667, 0.1667, 0.4201], ["Si", 0.3333, 0.5, 0.4201], ["Si", 0.5, 0.8333, 0.4201], ["Si", 0.5, 0.3333, 0.4201], ["Si", 0.6667, 0.6667, 0.4201], ["Si", 0.8333, 0.0, 0.4201], ["Si", 0.6667, 0.1667, 0.4201], ["Si", 0.8333, 0.5, 0.4201], ["Si", 0.0, 0.8333, 0.4201], ["Si", 0.0, 0.3333, 0.4201], ["C", 1.0, 0.5, 0.4069], ["C", 0.1667, 0.8333, 0.4069], ["C", 0.0, 0.0, 0.4069], ["C", 0.1667, 0.3333, 0.4069], ["C", 0.3333, 0.6667, 0.4069], ["C", 0.3333, 0.1667, 0.4069], ["C", 0.5, 0.5, 0.4069], ["C", 0.6667, 0.8333, 0.4069], ["C", 0.5, 1.0, 0.4069], ["C", 0.6667, 0.3333, 0.4069], ["C", 0.8333, 0.6667, 0.4069], ["C", 0.8333, 0.1667, 0.4069], ["Si", 1.0, 0.5, 0.3668], ["Si", 0.1667, 0.8333, 0.3668], ["Si", 0.0, 0.0, 0.3668], ["Si", 0.1667, 0.3333, 0.3668], ["Si", 0.3333, 0.6667, 0.3668], ["Si", 0.3333, 0.1667, 0.3668], ["Si", 0.5, 0.5, 0.3668], ["Si", 0.6667, 0.8333, 0.3668], ["Si", 0.5, 1.0, 0.3668], ["Si", 0.6667, 0.3333, 0.3668], ["Si", 0.8333, 0.6667, 0.3668], ["Si", 0.8333, 0.1667, 0.3668], ["C", 0.1667, 0.6667, 0.3535], ["C", 0.3333, 0.0, 0.3535], ["C", 0.1667, 0.1667, 0.3535], ["C", 0.3333, 0.5, 0.3535], ["C", 0.5, 0.8333, 0.3535], ["C", 0.5, 0.3333, 0.3535], ["C", 0.6667, 0.6667, 0.3535], ["C", 0.8333, 0.0, 0.3535], ["C", 0.6667, 0.1667, 0.3535], ["C", 0.8333, 0.5, 0.3535], ["C", 0.0, 0.8333, 0.3535], ["C", 0.0, 0.3333, 0.3535], ["H", 0.1667, 0.6667, 0.3308], ["H", 0.3333, 0.0, 0.3308], ["H", 0.1667, 0.1667, 0.3308], ["H", 0.3333, 0.5, 0.3308], ["H", 0.5, 0.8333, 0.3308], ["H", 0.5, 0.3333, 0.3308], ["H", 0.6667, 0.6667, 0.3308], ["H", 0.8333, 0.0, 0.3308], ["H", 0.6667, 0.1667, 0.3308], ["H", 0.8333, 0.5, 0.3308], ["H", 0.0, 0.8333, 0.3308], ["H", 0.0, 0.3333, 0.3308], ["Si", 0.0039, 0.5018, 0.9968], ["Si", 0.1711, 0.8403, 0.9986], ["Si", 0.0013, 0.0019, 0.0018], ["Si", 0.1667, 0.3305, 0.0017], ["Si", 0.3339, 0.6683, 0.9989], ["Si", 0.334, 0.1674, 0.0031], ["Si", 0.503, 0.5003, 0.0001], ["Si", 0.6686, 0.8353, 0.9994], ["Si", 0.5011, 0.0041, 0.0001], ["Si", 0.6724, 0.3386, 0.0001], ["Si", 0.8396, 0.6746, 0.9979], ["Si", 0.8325, 0.1644, 0.9992], ["C", 0.1688, 0.6695, 0.0117], ["C", 0.3358, 0.0018, 0.0143], ["C", 0.1672, 0.1667, 0.015], ["C", 0.3351, 0.5018, 0.0128], ["C", 0.5008, 0.835, 0.0119], ["C", 0.5033, 0.3357, 0.0138], ["C", 0.6691, 0.668, 0.0123], ["C", 0.8332, 0.9993, 0.0138], ["C", 0.6682, 0.1693, 0.0133], ["C", 0.8387, 0.5058, 0.0116], ["C", 0.0033, 0.8361, 0.0134], ["C", 0.0007, 0.3343, 0.0125], ["Si", 0.1667, 0.6669, 0.0523], ["Si", 0.3336, 0.9997, 0.0537], ["Si", 0.1662, 0.1664, 0.0543], ["Si", 0.3336, 0.5008, 0.0532], ["Si", 0.5, 0.8336, 0.0528], ["Si", 0.5011, 0.3341, 0.0536], ["Si", 0.6675, 0.667, 0.0528], ["Si", 0.833, 0.9997, 0.0534], ["Si", 0.667, 0.1672, 0.0531], ["Si", 0.8349, 0.5015, 0.0524], ["Si", 0.0004, 0.8332, 0.0531], ["Si", 0.9997, 0.3338, 0.0527], ["C", 0.1667, 0.5, 0.0665], ["C", 0.3333, 0.8333, 0.0665], ["C", 0.1667, 1.0, 0.0665], ["C", 0.3333, 0.3333, 0.0665], ["C", 0.5, 0.6667, 0.0665], ["C", 0.5, 0.1667, 0.0665], ["C", 0.6667, 0.5, 0.0665], ["C", 0.8333, 0.8333, 0.0665], ["C", 0.6667, 1.0, 0.0665], ["C", 0.8333, 0.3333, 0.0665], ["C", 0.0, 0.6667, 0.0665], ["C", 0.0, 0.1667, 0.0665], ["Si", 0.1667, 0.5, 0.1066], ["Si", 0.3333, 0.8333, 0.1066], ["Si", 0.1667, 1.0, 0.1066], ["Si", 0.3333, 0.3333, 0.1066], ["Si", 0.5, 0.6667, 0.1066], ["Si", 0.5, 0.1667, 0.1066], ["Si", 0.6667, 0.5, 0.1066], ["Si", 0.8333, 0.8333, 0.1066], ["Si", 0.6667, 1.0, 0.1066], ["Si", 0.8333, 0.3333, 0.1066], ["Si", 0.0, 0.6667, 0.1066], ["Si", 0.0, 0.1667, 0.1066], ["C", 0.1667, 0.6667, 0.1199], ["C", 0.3333, 0.0, 0.1199], ["C", 0.1667, 0.1667, 0.1199], ["C", 0.3333, 0.5, 0.1199], ["C", 0.5, 0.8333, 0.1199], ["C", 0.5, 0.3333, 0.1199], ["C", 0.6667, 0.6667, 0.1199], ["C", 0.8333, 0.0, 0.1199], ["C", 0.6667, 0.1667, 0.1199], ["C", 0.8333, 0.5, 0.1199], ["C", 0.0, 0.8333, 0.1199], ["C", 0.0, 0.3333, 0.1199], ["Si", 0.1667, 0.6667, 0.1599], ["Si", 0.3333, 0.0, 0.1599], ["Si", 0.1667, 0.1667, 0.1599], ["Si", 0.3333, 0.5, 0.1599], ["Si", 0.5, 0.8333, 0.1599], ["Si", 0.5, 0.3333, 0.1599], ["Si", 0.6667, 0.6667, 0.1599], ["Si", 0.8333, 0.0, 0.1599], ["Si", 0.6667, 0.1667, 0.1599], ["Si", 0.8333, 0.5, 0.1599], ["Si", 0.0, 0.8333, 0.1599], ["Si", 0.0, 0.3333, 0.1599], ["C", 1.0, 0.5, 0.1731], ["C", 0.1667, 0.8333, 0.1731], ["C", 0.0, 0.0, 0.1731], ["C", 0.1667, 0.3333, 0.1731], ["C", 0.3333, 0.6667, 0.1731], ["C", 0.3333, 0.1667, 0.1731], ["C", 0.5, 0.5, 0.1731], ["C", 0.6667, 0.8333, 0.1731], ["C", 0.5, 1.0, 0.1731], ["C", 0.6667, 0.3333, 0.1731], ["C", 0.8333, 0.6667, 0.1731], ["C", 0.8333, 0.1667, 0.1731], ["Si", 1.0, 0.5, 0.2131], ["Si", 0.1667, 0.8333, 0.2131], ["Si", 0.0, 0.0, 0.2131], ["Si", 0.1667, 0.3333, 0.2131], ["Si", 0.3333, 0.6667, 0.2131], ["Si", 0.3333, 0.1667, 0.2131], ["Si", 0.5, 0.5, 0.2131], ["Si", 0.6667, 0.8333, 0.2131], ["Si", 0.5, 1.0, 0.2131], ["Si", 0.6667, 0.3333, 0.2131], ["Si", 0.8333, 0.6667, 0.2131], ["Si", 0.8333, 0.1667, 0.2131], ["C", 0.1667, 0.6667, 0.2265], ["C", 0.3333, 0.0, 0.2265], ["C", 0.1667, 0.1667, 0.2265], ["C", 0.3333, 0.5, 0.2265], ["C", 0.5, 0.8333, 0.2265], ["C", 0.5, 0.3333, 0.2265], ["C", 0.6667, 0.6667, 0.2265], ["C", 0.8333, 0.0, 0.2265], ["C", 0.6667, 0.1667, 0.2265], ["C", 0.8333, 0.5, 0.2265], ["C", 0.0, 0.8333, 0.2265], ["C", 0.0, 0.3333, 0.2265], ["H", 0.1667, 0.6667, 0.2491], ["H", 0.3333, 0.0, 0.2491], ["H", 0.1667, 0.1667, 0.2491], ["H", 0.3333, 0.5, 0.2491], ["H", 0.5, 0.8333, 0.2491], ["H", 0.5, 0.3333, 0.2491], ["H", 0.6667, 0.6667, 0.2491], ["H", 0.8333, 0.0, 0.2491], ["H", 0.6667, 0.1667, 0.2491], ["H", 0.8333, 0.5, 0.2491], ["H", 0.0, 0.8333, 0.2491], ["H", 0.0, 0.3333, 0.2491], ["O", 0.546, 0.9909, 0.6823], ["O", 0.8125, 0.002, 0.9093], ["Ba", 0.58, 0.3791, 0.6465], ["Zr", 0.6746, 0.0267, 0.6441], ["O", 0.1653, 0.1468, 0.8615], ["Ba", 0.855, 0.1424, 0.7134], ["O", 0.1777, 0.3178, 0.9669], ["O", 0.7221, 0.7038, 0.91], ["O", 0.1775, 0.9931, 0.7669], ["O", 0.9056, 0.8604, 0.85], ["O", 0.0498, 0.3985, 0.7342], ["Zr", 0.8301, 0.6643, 0.6999], ["O", 0.5888, 0.7751, 0.7904], ["O", 0.8421, 0.1572, 0.6141], ["Zr", 0.9576, 0.3602, 0.636], ["O", 0.0082, 0.5022, 0.9625], ["O", 0.6761, 0.8509, 0.6147], ["O", 0.7598, 0.9277, 0.6689], ["O", 0.9789, 0.9799, 0.6155], ["O", 0.3045, 0.064, 0.7024], ["Zr", 0.5513, 0.7794, 0.699], ["Ba", 0.1496, 0.9537, 0.8238], ["O", 0.4297, 0.397, 0.8593], ["Ba", 0.7537, 0.4178, 0.7566], ["Ba", 0.0625, 0.7076, 0.9264], ["O", 0.8002, 0.7026, 0.8017], ["O", 0.181, 0.3056, 0.9171], ["O", 0.5875, 0.1339, 0.7439], ["Ba", 0.4749, 0.1793, 0.8686], ["O", 0.7183, 0.5111, 0.8633], ["Zr", 0.3361, 0.4896, 0.9439], ["O", 0.3007, 0.8026, 0.8879], ["O", 0.5948, 0.3433, 0.7036], ["O", 0.4941, 0.0122, 0.9651], ["O", 0.8158, 0.6669, 0.612], ["Zr", 0.1211, 0.5617, 0.7104], ["Zr", 0.2628, 0.7185, 0.851], ["O", 0.315, 0.6601, 0.6133], ["O", 0.6665, 0.3391, 0.9651], ["O", 0.0094, 0.2642, 0.8731], ["Zr", 0.8139, 0.8109, 0.6382], ["O", 0.1856, 0.2876, 0.7878], ["Ba", 0.376, 0.4004, 0.7225], ["Ba", 0.1698, 0.1153, 0.6546], ["O", 0.3493, 0.1798, 0.6167], ["O", 0.0759, 0.106, 0.726], ["Zr", 0.509, 0.182, 0.9433], ["O", 0.1191, 0.4885, 0.6668], ["Ba", 0.4299, 0.4996, 0.808], ["Zr", 0.8354, 0.8588, 0.9383], ["Zr", 0.9437, 0.0419, 0.8754], ["O", 0.0062, 0.8455, 0.6847], ["Zr", 0.7039, 0.744, 0.7582], ["Zr", 0.1757, 0.1338, 0.9378], ["Ba", 0.8915, 0.2878, 0.9247], ["O", 0.3402, 0.3805, 0.6691], ["Zr", 0.2337, 0.3583, 0.8752], ["O", 0.8215, 0.1483, 0.9657], ["Ba", 0.2711, 0.8118, 0.6518], ["O", 0.6736, 0.8361, 0.9644], ["O", 0.8222, 0.4285, 0.8097], ["O", 0.3312, 0.1665, 0.9683], ["O", 0.8095, 0.0434, 0.8427], ["O", 0.145, 0.3466, 0.6173], ["O", 0.0619, 0.6826, 0.8421], ["O", 0.8515, 0.7035, 0.9635], ["O", 0.7268, 0.3311, 0.6133], ["O", 0.3532, 0.6498, 0.7157], ["Ba", 0.4328, 0.8777, 0.7682], ["O", 0.9145, 0.5383, 0.7067], ["O", 0.6364, 0.6591, 0.714], ["O", 0.1583, 0.8514, 0.6139], ["O", 0.8841, 0.9879, 0.7861], ["O", 0.4615, 0.7111, 0.6607], ["O", 0.4934, 0.4906, 0.9648], ["O", 0.0063, 0.0112, 0.9667], ["O", 0.337, 0.6575, 0.963], ["O", 0.8002, 0.2254, 0.664], ["O", 0.654, 0.8896, 0.7357], ["O", 0.3614, 0.1857, 0.9153], ["Zr", 0.1213, 0.9169, 0.7245], ["Zr", 0.7522, 0.8601, 0.8222], ["O", 0.4041, 0.5499, 0.9029], ["O", 0.5148, 0.9981, 0.6163], ["O", 0.6038, 0.155, 0.91], ["Zr", 0.5152, 0.1369, 0.7067], ["Ba", 0.9712, 0.3026, 0.8213], ["Ba", 0.5294, 0.8769, 0.9214], ["O", 0.5873, 0.7156, 0.8489], ["O", 0.3527, 0.8797, 0.8239], ["O", 0.1807, 0.8593, 0.9648], ["O", 0.0364, 0.9651, 0.9132], ["Zr", 0.5915, 0.5902, 0.8787], ["O", 0.237, 0.5127, 0.8463], ["O", 0.4794, 0.5109, 0.6147], ["O", 0.0082, 0.5286, 0.613], ["Zr", 0.3348, 0.5203, 0.6424], ["Zr", 0.0749, 0.1068, 0.7678], ["Zr", 0.8514, 0.5967, 0.8311], ["O", 0.1823, 0.769, 0.7271], ["O", 0.5831, 0.5292, 0.7627], ["O", 0.7317, 0.6394, 0.6636], ["O", 0.8987, 0.7797, 0.7387]]}, "structure_after_r2scan": {"lattice_angstrom": [[9.228, 5.328, 0.0], [-9.228, 5.328, 0.0], [0.0, 0.0, 47.253]], "sites_fractional": [["Si", 0.0024, 0.5104, 0.5785], ["Si", 0.1653, 0.8378, 0.5809], ["Si", 0.995, 0.9928, 0.5809], ["Si", 0.1607, 0.3321, 0.5809], ["Si", 0.3286, 0.6643, 0.5795], ["Si", 0.338, 0.1681, 0.5825], ["Si", 0.4968, 0.4996, 0.5802], ["Si", 0.6637, 0.8327, 0.5789], ["Si", 0.4997, 0.9982, 0.5812], ["Si", 0.6813, 0.3325, 0.5806], ["Si", 0.8301, 0.6638, 0.5775], ["Si", 0.8318, 0.1614, 0.5783], ["C", 0.1682, 0.6722, 0.566], ["C", 0.3355, 0.0021, 0.5677], ["C", 0.165, 0.165, 0.5693], ["C", 0.3287, 0.4961, 0.5668], ["C", 0.4974, 0.8317, 0.5671], ["C", 0.5066, 0.335, 0.5688], ["C", 0.6623, 0.6659, 0.5662], ["C", 0.8329, 0.9971, 0.5662], ["C", 0.6657, 0.1613, 0.5664], ["C", 0.8347, 0.5011, 0.5652], ["C", 0.998, 0.8321, 0.5661], ["C", 0.9971, 0.3347, 0.5672], ["Si", 0.1669, 0.6682, 0.5265], ["Si", 0.3341, 0.0005, 0.5274], ["Si", 0.1664, 0.1661, 0.5277], ["Si", 0.3321, 0.4988, 0.5268], ["Si", 0.4993, 0.8332, 0.5268], ["Si", 0.5017, 0.3335, 0.5277], ["Si", 0.6653, 0.6664, 0.5264], ["Si", 0.8333, 0.9991, 0.5264], ["Si", 0.6657, 0.1653, 0.5266], ["Si", 0.8335, 0.5, 0.526], ["Si", 0.0, 0.8334, 0.5266], ["Si", 0.9996, 0.3338, 0.5267], ["C", 0.1667, 0.5, 0.5135], ["C", 0.3333, 0.8333, 0.5135], ["C", 0.1667, 1.0, 0.5135], ["C", 0.3333, 0.3333, 0.5135], ["C", 0.5, 0.6667, 0.5135], ["C", 0.5, 0.1667, 0.5135], ["C", 0.6667, 0.5, 0.5135], ["C", 0.8333, 0.8333, 0.5135], ["C", 0.6667, 1.0, 0.5135], ["C", 0.8333, 0.3333, 0.5135], ["C", 0.0, 0.6667, 0.5135], ["C", 0.0, 0.1667, 0.5135], ["Si", 0.1667, 0.5, 0.4734], ["Si", 0.3333, 0.8333, 0.4734], ["Si", 0.1667, 1.0, 0.4734], ["Si", 0.3333, 0.3333, 0.4734], ["Si", 0.5, 0.6667, 0.4734], ["Si", 0.5, 0.1667, 0.4734], ["Si", 0.6667, 0.5, 0.4734], ["Si", 0.8333, 0.8333, 0.4734], ["Si", 0.6667, 1.0, 0.4734], ["Si", 0.8333, 0.3333, 0.4734], ["Si", 0.0, 0.6667, 0.4734], ["Si", 0.0, 0.1667, 0.4734], ["C", 0.1667, 0.6667, 0.46], ["C", 0.3333, 0.0, 0.46], ["C", 0.1667, 0.1667, 0.46], ["C", 0.3333, 0.5, 0.46], ["C", 0.5, 0.8333, 0.46], ["C", 0.5, 0.3333, 0.46], ["C", 0.6667, 0.6667, 0.46], ["C", 0.8333, 0.0, 0.46], ["C", 0.6667, 0.1667, 0.46], ["C", 0.8333, 0.5, 0.46], ["C", 0.0, 0.8333, 0.46], ["C", 0.0, 0.3333, 0.46], ["Si", 0.1667, 0.6667, 0.4201], ["Si", 0.3333, 0.0, 0.4201], ["Si", 0.1667, 0.1667, 0.4201], ["Si", 0.3333, 0.5, 0.4201], ["Si", 0.5, 0.8333, 0.4201], ["Si", 0.5, 0.3333, 0.4201], ["Si", 0.6667, 0.6667, 0.4201], ["Si", 0.8333, 0.0, 0.4201], ["Si", 0.6667, 0.1667, 0.4201], ["Si", 0.8333, 0.5, 0.4201], ["Si", 0.0, 0.8333, 0.4201], ["Si", 0.0, 0.3333, 0.4201], ["C", 1.0, 0.5, 0.4069], ["C", 0.1667, 0.8333, 0.4069], ["C", 0.0, 0.0, 0.4069], ["C", 0.1667, 0.3333, 0.4069], ["C", 0.3333, 0.6667, 0.4069], ["C", 0.3333, 0.1667, 0.4069], ["C", 0.5, 0.5, 0.4069], ["C", 0.6667, 0.8333, 0.4069], ["C", 0.5, 1.0, 0.4069], ["C", 0.6667, 0.3333, 0.4069], ["C", 0.8333, 0.6667, 0.4069], ["C", 0.8333, 0.1667, 0.4069], ["Si", 1.0, 0.5, 0.3668], ["Si", 0.1667, 0.8333, 0.3668], ["Si", 0.0, 0.0, 0.3668], ["Si", 0.1667, 0.3333, 0.3668], ["Si", 0.3333, 0.6667, 0.3668], ["Si", 0.3333, 0.1667, 0.3668], ["Si", 0.5, 0.5, 0.3668], ["Si", 0.6667, 0.8333, 0.3668], ["Si", 0.5, 1.0, 0.3668], ["Si", 0.6667, 0.3333, 0.3668], ["Si", 0.8333, 0.6667, 0.3668], ["Si", 0.8333, 0.1667, 0.3668], ["C", 0.1667, 0.6667, 0.3535], ["C", 0.3333, 0.0, 0.3535], ["C", 0.1667, 0.1667, 0.3535], ["C", 0.3333, 0.5, 0.3535], ["C", 0.5, 0.8333, 0.3535], ["C", 0.5, 0.3333, 0.3535], ["C", 0.6667, 0.6667, 0.3535], ["C", 0.8333, 0.0, 0.3535], ["C", 0.6667, 0.1667, 0.3535], ["C", 0.8333, 0.5, 0.3535], ["C", 0.0, 0.8333, 0.3535], ["C", 0.0, 0.3333, 0.3535], ["H", 0.1667, 0.6667, 0.3308], ["H", 0.3333, 0.0, 0.3308], ["H", 0.1667, 0.1667, 0.3308], ["H", 0.3333, 0.5, 0.3308], ["H", 0.5, 0.8333, 0.3308], ["H", 0.5, 0.3333, 0.3308], ["H", 0.6667, 0.6667, 0.3308], ["H", 0.8333, 0.0, 0.3308], ["H", 0.6667, 0.1667, 0.3308], ["H", 0.8333, 0.5, 0.3308], ["H", 0.0, 0.8333, 0.3308], ["H", 0.0, 0.3333, 0.3308], ["Si", 0.9996, 0.4986, 0.9975], ["Si", 0.1688, 0.8423, 0.9977], ["Si", 0.9998, 0.0023, 0.0005], ["Si", 0.1619, 0.3323, 0.0017], ["Si", 0.3335, 0.6646, 0.9979], ["Si", 0.3366, 0.1702, 0.0019], ["Si", 0.5017, 0.4993, 0.0011], ["Si", 0.6687, 0.8344, 0.0001], ["Si", 0.4995, 0.0003, 0.0007], ["Si", 0.6691, 0.3372, 0.0008], ["Si", 0.8369, 0.6693, 0.9991], ["Si", 0.8268, 0.1627, 0.0001], ["C", 0.1682, 0.6703, 0.0103], ["C", 0.334, 0.0015, 0.0136], ["C", 0.1672, 0.1675, 0.0136], ["C", 0.3333, 0.5004, 0.0133], ["C", 0.4995, 0.8321, 0.012], ["C", 0.502, 0.3355, 0.0143], ["C", 0.6683, 0.6671, 0.0128], ["C", 0.8334, 0.9997, 0.0138], ["C", 0.664, 0.1676, 0.014], ["C", 0.8364, 0.5031, 0.0125], ["C", 0.0016, 0.8358, 0.0129], ["C", 0.9961, 0.3325, 0.0133], ["Si", 0.167, 0.6675, 0.0519], ["Si", 0.3331, 0.9998, 0.0533], ["Si", 0.1663, 0.1664, 0.0536], ["Si", 0.3332, 0.5005, 0.0533], ["Si", 0.4995, 0.8327, 0.0528], ["Si", 0.5005, 0.3336, 0.0538], ["Si", 0.6673, 0.6667, 0.0531], ["Si", 0.8334, 0.9997, 0.0534], ["Si", 0.6661, 0.1669, 0.0534], ["Si", 0.8343, 0.5007, 0.0528], ["Si", 0.0003, 0.8335, 0.0529], ["Si", 0.9987, 0.3333, 0.053], ["C", 0.1667, 0.5, 0.0665], ["C", 0.3333, 0.8333, 0.0665], ["C", 0.1667, 1.0, 0.0665], ["C", 0.3333, 0.3333, 0.0665], ["C", 0.5, 0.6667, 0.0665], ["C", 0.5, 0.1667, 0.0665], ["C", 0.6667, 0.5, 0.0665], ["C", 0.8333, 0.8333, 0.0665], ["C", 0.6667, 1.0, 0.0665], ["C", 0.8333, 0.3333, 0.0665], ["C", 0.0, 0.6667, 0.0665], ["C", 0.0, 0.1667, 0.0665], ["Si", 0.1667, 0.5, 0.1066], ["Si", 0.3333, 0.8333, 0.1066], ["Si", 0.1667, 1.0, 0.1066], ["Si", 0.3333, 0.3333, 0.1066], ["Si", 0.5, 0.6667, 0.1066], ["Si", 0.5, 0.1667, 0.1066], ["Si", 0.6667, 0.5, 0.1066], ["Si", 0.8333, 0.8333, 0.1066], ["Si", 0.6667, 1.0, 0.1066], ["Si", 0.8333, 0.3333, 0.1066], ["Si", 0.0, 0.6667, 0.1066], ["Si", 0.0, 0.1667, 0.1066], ["C", 0.1667, 0.6667, 0.1199], ["C", 0.3333, 0.0, 0.1199], ["C", 0.1667, 0.1667, 0.1199], ["C", 0.3333, 0.5, 0.1199], ["C", 0.5, 0.8333, 0.1199], ["C", 0.5, 0.3333, 0.1199], ["C", 0.6667, 0.6667, 0.1199], ["C", 0.8333, 0.0, 0.1199], ["C", 0.6667, 0.1667, 0.1199], ["C", 0.8333, 0.5, 0.1199], ["C", 0.0, 0.8333, 0.1199], ["C", 0.0, 0.3333, 0.1199], ["Si", 0.1667, 0.6667, 0.1599], ["Si", 0.3333, 0.0, 0.1599], ["Si", 0.1667, 0.1667, 0.1599], ["Si", 0.3333, 0.5, 0.1599], ["Si", 0.5, 0.8333, 0.1599], ["Si", 0.5, 0.3333, 0.1599], ["Si", 0.6667, 0.6667, 0.1599], ["Si", 0.8333, 0.0, 0.1599], ["Si", 0.6667, 0.1667, 0.1599], ["Si", 0.8333, 0.5, 0.1599], ["Si", 0.0, 0.8333, 0.1599], ["Si", 0.0, 0.3333, 0.1599], ["C", 1.0, 0.5, 0.1731], ["C", 0.1667, 0.8333, 0.1731], ["C", 0.0, 0.0, 0.1731], ["C", 0.1667, 0.3333, 0.1731], ["C", 0.3333, 0.6667, 0.1731], ["C", 0.3333, 0.1667, 0.1731], ["C", 0.5, 0.5, 0.1731], ["C", 0.6667, 0.8333, 0.1731], ["C", 0.5, 1.0, 0.1731], ["C", 0.6667, 0.3333, 0.1731], ["C", 0.8333, 0.6667, 0.1731], ["C", 0.8333, 0.1667, 0.1731], ["Si", 1.0, 0.5, 0.2131], ["Si", 0.1667, 0.8333, 0.2131], ["Si", 0.0, 0.0, 0.2131], ["Si", 0.1667, 0.3333, 0.2131], ["Si", 0.3333, 0.6667, 0.2131], ["Si", 0.3333, 0.1667, 0.2131], ["Si", 0.5, 0.5, 0.2131], ["Si", 0.6667, 0.8333, 0.2131], ["Si", 0.5, 1.0, 0.2131], ["Si", 0.6667, 0.3333, 0.2131], ["Si", 0.8333, 0.6667, 0.2131], ["Si", 0.8333, 0.1667, 0.2131], ["C", 0.1667, 0.6667, 0.2265], ["C", 0.3333, 0.0, 0.2265], ["C", 0.1667, 0.1667, 0.2265], ["C", 0.3333, 0.5, 0.2265], ["C", 0.5, 0.8333, 0.2265], ["C", 0.5, 0.3333, 0.2265], ["C", 0.6667, 0.6667, 0.2265], ["C", 0.8333, 0.0, 0.2265], ["C", 0.6667, 0.1667, 0.2265], ["C", 0.8333, 0.5, 0.2265], ["C", 0.0, 0.8333, 0.2265], ["C", 0.0, 0.3333, 0.2265], ["H", 0.1667, 0.6667, 0.2491], ["H", 0.3333, 0.0, 0.2491], ["H", 0.1667, 0.1667, 0.2491], ["H", 0.3333, 0.5, 0.2491], ["H", 0.5, 0.8333, 0.2491], ["H", 0.5, 0.3333, 0.2491], ["H", 0.6667, 0.6667, 0.2491], ["H", 0.8333, 0.0, 0.2491], ["H", 0.6667, 0.1667, 0.2491], ["H", 0.8333, 0.5, 0.2491], ["H", 0.0, 0.8333, 0.2491], ["H", 0.0, 0.3333, 0.2491], ["O", 0.5478, 0.9795, 0.6827], ["O", 0.8168, 0.9793, 0.9099], ["Ba", 0.5738, 0.3641, 0.6468], ["Zr", 0.6752, 0.0192, 0.6438], ["O", 0.1564, 0.095, 0.8632], ["Ba", 0.8606, 0.1306, 0.7132], ["O", 0.1586, 0.3324, 0.967], ["O", 0.6768, 0.6854, 0.9128], ["O", 0.1724, 0.9594, 0.7705], ["O", 0.8916, 0.802, 0.8513], ["O", 0.085, 0.374, 0.7309], ["Zr", 0.826, 0.629, 0.7012], ["O", 0.5772, 0.738, 0.791], ["O", 0.8395, 0.1516, 0.6138], ["Zr", 0.955, 0.3532, 0.635], ["O", 0.9993, 0.4931, 0.9633], ["O", 0.6709, 0.8428, 0.6146], ["O", 0.7605, 0.917, 0.669], ["O", 0.9708, 0.9683, 0.616], ["O", 0.3042, 0.0393, 0.706], ["Zr", 0.5557, 0.7682, 0.6984], ["Ba", 0.1536, 0.9104, 0.8275], ["O", 0.4287, 0.3589, 0.8596], ["Ba", 0.7424, 0.4074, 0.763], ["Ba", 0.0607, 0.6762, 0.9266], ["O", 0.7701, 0.6351, 0.8062], ["O", 0.1969, 0.246, 0.9194], ["O", 0.589, 0.1231, 0.7457], ["Ba", 0.5329, 0.1864, 0.8676], ["O", 0.7156, 0.484, 0.8721], ["Zr", 0.331, 0.4633, 0.9446], ["O", 0.2873, 0.7383, 0.8904], ["O", 0.593, 0.3305, 0.7037], ["O", 0.4908, 0.9978, 0.9654], ["O", 0.8128, 0.656, 0.6117], ["Zr", 0.1254, 0.5418, 0.7104], ["Zr", 0.2583, 0.6665, 0.8526], ["O", 0.3162, 0.6524, 0.6137], ["O", 0.6627, 0.3394, 0.9661], ["O", 0.0092, 0.2209, 0.8754], ["Zr", 0.8029, 0.7934, 0.6376], ["O", 0.1565, 0.2395, 0.7919], ["Ba", 0.3644, 0.3821, 0.7216], ["Ba", 0.1675, 0.0888, 0.6538], ["O", 0.3475, 0.1754, 0.6167], ["O", 0.0606, 0.0637, 0.729], ["Zr", 0.5323, 0.1714, 0.9431], ["O", 0.1217, 0.4832, 0.6661], ["Ba", 0.4177, 0.4615, 0.8081], ["Zr", 0.8275, 0.8324, 0.9395], ["Zr", 0.9374, 0.996, 0.8763], ["O", 0.0132, 0.8077, 0.6883], ["Zr", 0.6962, 0.7233, 0.7571], ["Zr", 0.1851, 0.0616, 0.9368], ["Ba", 0.9262, 0.2652, 0.9278], ["O", 0.3293, 0.359, 0.6682], ["Zr", 0.2297, 0.3056, 0.8769], ["O", 0.799, 0.1406, 0.9669], ["Ba", 0.2649, 0.7911, 0.6516], ["O", 0.6765, 0.8319, 0.9653], ["O", 0.7837, 0.3736, 0.8188], ["O", 0.346, 0.176, 0.9668], ["O", 0.813, 0.9992, 0.8423], ["O", 0.1416, 0.3392, 0.6169], ["O", 0.0539, 0.629, 0.8443], ["O", 0.8478, 0.6868, 0.9642], ["O", 0.7286, 0.3291, 0.6135], ["O", 0.3591, 0.6414, 0.7157], ["Ba", 0.429, 0.8522, 0.7685], ["O", 0.9133, 0.504, 0.7102], ["O", 0.6383, 0.6461, 0.7133], ["O", 0.1615, 0.8523, 0.6147], ["O", 0.8633, 0.9178, 0.7853], ["O", 0.4621, 0.692, 0.661], ["O", 0.4947, 0.4887, 0.966], ["O", 0.0027, 0.0064, 0.9651], ["O", 0.339, 0.6451, 0.9622], ["O", 0.8045, 0.216, 0.6641], ["O", 0.6536, 0.874, 0.7365], ["O", 0.3659, 0.1099, 0.914], ["Zr", 0.1191, 0.8838, 0.7267], ["Zr", 0.74, 0.8088, 0.8226], ["O", 0.3799, 0.5027, 0.9019], ["O", 0.5156, 0.9955, 0.6167], ["O", 0.6465, 0.1643, 0.911], ["Zr", 0.5182, 0.1247, 0.7083], ["Ba", 0.9639, 0.2713, 0.8252], ["Ba", 0.5293, 0.858, 0.9223], ["O", 0.5682, 0.6794, 0.8497], ["O", 0.3456, 0.8281, 0.8252], ["O", 0.1739, 0.8727, 0.963], ["O", 0.0181, 0.9032, 0.9128], ["Zr", 0.5745, 0.5596, 0.8806], ["O", 0.2268, 0.4611, 0.8469], ["O", 0.4815, 0.5041, 0.615], ["O", 0.0098, 0.527, 0.6133], ["Zr", 0.3297, 0.504, 0.6418], ["Zr", 0.0597, 0.061, 0.7706], ["Zr", 0.8399, 0.5591, 0.8378], ["O", 0.1793, 0.7376, 0.7322], ["O", 0.5691, 0.5048, 0.7616], ["O", 0.741, 0.6262, 0.6641], ["O", 0.8885, 0.7349, 0.7409]]}, "definitions": "The barrier for holes is the channel's valence edge less the insulator's, and that for electrons is the insulator's conduction edge less the channel's. By our own rule, the glass's valence edge passes over one filled level for every 20 anions, which in oxides usually puts it 0.2 to 0.7 eV under the highest, and with nitrogen can put it further. Its conduction edge passes over up to as many empty levels that are spread over fewer than ten atoms.", "run_times": ["r²SCAN and HSE06 on the channel's crystal (8 atoms): 8 s on 16 vCPUs (Intel Xeon).", "melt, quench and vibrations of the glass with PET-MAD, 6 runs (96 atoms): 1,383 to 2,391 s each on 4 vCPUs (AMD EPYC).", "r²SCAN relaxation of the glass in the DFT code, 6 runs (96 atoms): 155 to 1,213 s each on 16 vCPUs (Intel Xeon).", "levels of the glass in the DFT code, once with HSE06 and twice with dielectric-dependent PBE0, 6 runs (96 atoms): 317 to 532 s each on 16 vCPUs (Intel Xeon).", "melt and quench of the insulator on the channel with PET-MAD, 10 runs (271 atoms): 1,001 to 1,258 s each on 16 vCPUs (Intel Xeon).", "r²SCAN relaxation of the stack in the DFT code, 10 runs (367 atoms): 200 to 498 s each on 16 vCPUs (Intel Xeon)."]}